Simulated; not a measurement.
{"formula": "Ag2HgGeSe2S2", "space_group": "C2", "property": "quasiparticle band gap", "method": {"name": "G₀W₀ from r²SCAN with the DFT code's correction for the incomplete basis, without phonons or spin–orbit coupling, but for the values that name the coupling", "program": "The DFT code, with the basis correction from", "known_error": "In our tests on 29 compounds of Ag, G₀W₀ from r²SCAN with the basis correction and the self-energy's diagonal alone missed 16 measured band gaps by 0.2 eV on average (by 7% in the median) and by 0.4 at worst, and was too wide in 4 and too narrow in 12. It lay from 0.27 eV below to 0.70 eV above the 13 measured optical gaps, which excitons can lower, and differed from them by 9% in the median. Spin–orbit coupling was included in those tests."}, "notes": ["For the gap with spin–orbit coupling, each band edge is moved as the coupling moves it in r²SCAN."], "caution": "The crystal's structure or ground state is in some doubt; see the notes after the results.", "values": {"band_gap_eV": 1.17, "gap_type": "direct", "valence_top_at": "Γ", "conduction_bottom_at": "Γ", "least_direct_gap_eV": 1.17, "numerical_error_eV": 0.26, "quasiparticle_weight_at_valence_top": 0.73, "quasiparticle_weight_at_conduction_bottom": 0.76, "gap_between_the_same_states_in_r²SCAN_eV": 0.61, "gap_between_the_same_states_with_bare_exchange_eV": 5.5, "band_gap_with_spin_orbit_eV": 1.15, "least_direct_gap_with_spin_orbit_eV": 1.15}, "structure": {"cell": {"a": 12.978, "b": 5.687, "c": 5.764, "beta": 115.45}, "sites": [["Ag", "4c", 0.2427, 0, 0.2915], ["Hg", "2a", 0, 0.3998, 0], ["Ge", "2b", 0, 0.9313, 0.5], ["Se", "4c", 0.1313, 0.1796, 0.829], ["S", "4c", 0.1072, 0.7241, 0.3598]], "relaxed_in": "r²SCAN+rVV10", "starting_structure": "a calculated one from the Open Quantum Materials Database"}, "ground_state": {"method": "r²SCAN+rVV10", "program": "dft", "energy_above_hull_meV_per_atom": 21, "band_gap_eV": 0.51, "band_gap_with_spin_orbit_eV": 0.5, "magnetic_order": "none"}, "notes_on_the_results": {"notes": ["G₀W₀ starts from r²SCAN without rVV10, whose gap on this structure is 0.54 eV.", "In r²SCAN, G₀W₀'s two edge states lie 0.07 eV farther apart than r²SCAN's own band edges.", "On 72 k-points, with the screening and the empty bands cut off at 100 eV, G₀W₀'s gap is an unconverged 1.01 eV between the final edge states. Extrapolating the mesh, from 32 and 72 points, changes that by +0.07 eV. The DFT code's own correction for the incomplete basis, taken from two further runs on that finer mesh, one without it and one with it and with the program's own choice of bands and screening cutoff, changes it by +0.09 eV. The numerical error is about ±0.26 eV, mostly from the basis. The basis's share of that error isn't measured for this crystal, but is taken as 40% of the correction, and at least 0.25 eV.", "The compact d levels of Ag converge very slowly with the basis in GW, so where they form a band edge, the gap rests on the DFT code's correction for that basis, and may be off by a few tenths of an eV.", "As is usual, this G₀W₀ takes only the self-energy's diagonal, and linearises the quasiparticle equation. The weights Z are from the runs without the basis correction.", "The DFT code gives the quasiparticle levels and their correction for the basis, and our own scripts extrapolate them in k-points and interpolate them onto a denser mesh of k-points.", "The remaining notes are on the crystal's structure and ground state.", "The crystal's relaxation moved far from the starting structure."]}, "run_times": {"this_property": ["G₀W₀@r²SCAN quasiparticle energies with their ground state, 2 runs (8 atoms, 494 bands, 100 eV screening cutoff): 18 s (32 k-points) and 53 s (72 k-points) on 16 vCPUs (Intel Xeon).", "r²SCAN+rVV10 single point with band energies (8 atoms, 128 k-points, bands at 32 k-points): 6 s on 16 vCPUs (AMD EPYC).", "r²SCAN+rVV10 single point with band energies (8 atoms, 128 k-points, bands at 1 k-point): 20 s on 4 vCPUs (Intel Xeon 6975P-C).", "G₀W₀@r²SCAN quasiparticle energies without the basis correction, with their ground state (8 atoms, 72 k-points, 494 bands, 100 eV screening cutoff): 6.5 min on 4 vCPUs (Intel Xeon).", "G₀W₀@r²SCAN quasiparticle energies with the basis correction, with their ground state (8 atoms, 72 k-points, 314 bands, 100 eV screening cutoff): 7.5 min on 4 vCPUs (Intel Xeon).", "r²SCAN single point, 2 runs (8 atoms): 12 s (48 k-points) and 25 s (200 k-points) on 4 vCPUs (AMD EPYC).", "r²SCAN single point with band energies (8 atoms, 128 k-points, bands at 172 k-points): 16 s on 16 vCPUs (AMD EPYC).", "r²SCAN single point with band energies (8 atoms, 128 k-points, bands at 5 k-points): 17 s on 4 vCPUs (AMD EPYC).", "r²SCAN+SOC single point with band energies (8 atoms, 75 k-points, with a search for the band edges over many further k-points): 12 s on 16 vCPUs (AMD EPYC).", "r²SCAN single point with band energies (8 atoms, 128 k-points, bands at 1 k-point): 21 s on 4 vCPUs (Intel Xeon 6975P-C).", "Together these used 90 vCPU-minutes."]}}